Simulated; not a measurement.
{"formula": "Sr2ZnGe2", "space_group": "C2/m", "property": "relaxed structure and formation energy", "method": {"name": "r²SCAN", "program": "dft", "known_error": "On alloys and other crystals with few anions or none in our tests, it missed measured formation enthalpies by 0.05 eV per atom and volumes by 1.5% on average. Its competing phases and elements may have used any of our builds. Put on one zero, their energies agreed within 0.13 meV per atom in nine of ten, but about one magnetic run in fifty ended in another state."}, "notes": ["A learned potential took the relaxation's first steps, and DFT finished it. No distortion of lower symmetry was looked for, except any that an order of spins or orbitals brings, so the crystal may be unstable against one.", "The hull is built from a list of measured and predicted phases of these elements, in the same method. Most of those were relaxed by a learned potential and then loosely by DFT, which in a few left the potential's cell as it was.", "The states at the Fermi level are averaged over about 0.1 eV.", "A label such as Sr1 counts that element's sites, in the structure's order.", "The formation energy is relative to fcc Sr (ferromagnetic in r²SCAN, unlike the real metal; the moments lower that metal by about 8 meV per Sr atom), hcp Zn and diamond Ge.", "Our list of phases has no other structure of this formula, so none was compared."], "structure": {"cell": {"a": 11.022, "b": 4.725, "c": 11.101, "beta": 119.38}, "sites": [["Sr", "4i", 0.013, 0, 0.3312], ["Sr", "4i", 0.1867, 0, 0.106], ["Zn", "4i", 0.2805, 0, 0.6467], ["Ge", "4i", 0.3616, 0, 0.448], ["Ge", "4i", 0.4889, 0, 0.1148]], "relaxed_in": "r²SCAN", "before_relaxation": {"source": "a calculated one from the Alexandria database", "space_group": "C2/m", "cell": {"a": 11.131, "b": 4.752, "c": 11.174, "beta": 119.31}, "sites": [["Sr", "4i", 0.0125, 0, 0.3309], ["Sr", "4i", 0.1868, 0, 0.1058], ["Zn", "4i", 0.2799, 0, 0.6475], ["Ge", "4i", 0.3613, 0, 0.4476], ["Ge", "4i", 0.4878, 0, 0.1146]]}}, "values": {"formation_energy_eV_per_atom": -0.599, "energy_above_hull_meV_per_atom": 68, "cohesive_energy_eV_per_atom": 3.16, "band_gap_eV": 0.0, "states_at_fermi_level_per_eV_per_atom": 0.07, "unenhanced_sommerfeld_coefficient_mJ_per_K2_per_mol_of_atoms": 0.17, "density_g_per_cm3": 5.09, "volume_Å3_per_atom": 25.19, "magnetic_order": "none", "dimensions_of_bonding": 3, "is_polar": false, "nearest_neighbours_Å": {"Zn–Ge": 2.62, "Ge–Ge": 2.68, "Sr–Ge": 3.19}, "neighbours": {"Sr1": "7 Ge at 3.19 to 3.49 Å, 4 Zn (2 at 3.21, 1 at 3.29 and 1 at 3.36 Å) and 4 Sr (1 at 3.82, 1 at 3.90 and 2 at 3.99 Å)", "Sr2": "6 Ge at 3.25 to 3.31 Å, 2 Zn at 3.50 Å and 6 Sr at 3.60 to 4.04 Å", "Zn": "4 Ge (1 at 2.62, 2 at 2.74 and 1 at 2.76 Å) and 6 Sr at 3.21 to 3.50 Å", "Ge1": "1 Ge at 2.68 Å, 3 Zn (2 at 2.74 and 1 at 2.76 Å) and 6 Sr at 3.19 to 3.49 Å", "Ge2": "1 Zn at 2.62 Å, 1 Ge at 2.68 Å (Zn–Ge–Ge 118°) and 7 Sr at 3.25 to 3.29 Å"}, "shortest_distances_of_other_pairs_Å": {"Zn–Zn": 3.81}, "lowest_mixture_of_other_formulas": [{"formula": "SrZnGe", "space_group": "P6_3/mmc", "share_of_atoms": 0.6, "formation_energy_eV_per_atom": -0.63, "structure_is_by_analogy": true}, {"formula": "SrGe", "space_group": "Cmcm", "share_of_atoms": 0.4, "formation_energy_eV_per_atom": -0.721, "structure_is_from": "the Materials Project"}], "energy_above_that_mixture_meV_per_atom": 68}, "notes_on_the_results": {"notes": ["No moments survive from a start with parallel spins.", "It has no gap, as the valence and conduction bands overlap, by at least 0.52 eV."]}, "run_times": {"relaxation_and_ground_state": ["The learned potential PET-MAD, first guess at the structure, which DFT may not use (10 atoms): 13 s on 4 vCPUs (AMD EPYC).", "r²SCAN single point, 2 runs (10 atoms): 11 s (128 k-points, light settings) and 15 s (40 k-points, spin-polarised) on 4 vCPUs (AMD EPYC).", "r²SCAN single point, 2 runs (10 atoms): 9 s (128 k-points, spin-polarised, light settings) and 12 s (450 k-points) on 16 vCPUs (AMD EPYC).", "r²SCAN relaxation (10 atoms, 192 k-points, 7 steps): 16 s on 16 vCPUs (AMD EPYC).", "r²SCAN single point with band energies, 2 runs (10 atoms, 196 k-points): 11 s (bands at 20 k-points) and 19 s (bands at 278 k-points) on 16 vCPUs (AMD EPYC).", "r²SCAN single point with band energies (10 atoms, 196 k-points, bands at 10 k-points): 20 s on 4 vCPUs (AMD EPYC).", "Together these used 22 vCPU-minutes."]}}